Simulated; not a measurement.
{"formula": "NiIr6Ga5", "space_group": "Immm", "property": "electric field gradients and quadrupole couplings", "method": {"name": "r²SCAN", "program": "our DFT code", "known_error": "These runs use our DFT code's usual PAW data, as the ground state did."}, "notes": ["The gradients are for atoms at rest. Vzz is the tensor's principal value of largest size. A coupling is the size of eQVzz/h, for the isotope's tabulated quadrupole moment Q (Stone, IAEA, INDC(NDS)-0833, 2021). A site's number counts its element's sites in the structure's order.", "Spin–orbit coupling is left out, which can move the gradients at and beside Ir. In our tests it moved some heavy elements' by next to nothing, and Bi's in Bi₂Se₃ by over half.", "The gradients are those of the magnetic state, whose order, uneven filling of the orbitals or slight distortion can give a site a gradient or an asymmetry that the structure's symmetry forbids. Where it makes a site's atoms differ, the largest is given. An NQR line leaves out the hyperfine field of that order, which would split it.", "The remaining notes are on the crystal's structure and ground state.", "r²SCAN can give a metal moments that are too large, or that the real one lacks, and can choose the wrong order."], "caution": "Some of these results are doubtful; see the notes after them.", "structure": {"cell": {"a": 4.255, "b": 6.013, "c": 12.765}, "sites": [["Ni", "2a", 0, 0, 0], ["Ir", "4h", 0, 0.2485, 0.5], ["Ir", "8l", 0, 0.252, 0.1676], ["Ga", "2d", 0.5, 0, 0.5], ["Ga", "4i", 0, 0, 0.3328], ["Ga", "4j", 0.5, 0, 0.1625]], "relaxed_in": "r²SCAN", "starting_structure": "a calculated one from the Alexandria database"}, "values": {"sites": {"Ni": {"Vzz_1e21_V_per_m2": -4.7, "asymmetry": 0.96, "isotope": "61Ni", "quadrupole_coupling_size_MHz": 18.4, "highest_NQR_line_MHz": 10.5}, "Ir1": {"Vzz_1e21_V_per_m2": -3.2, "asymmetry": 0.4, "Vzz_axis": "along a", "isotope": "191Ir", "quadrupole_coupling_size_MHz": 63.2, "highest_NQR_line_MHz": 32.5}, "Ir2": {"Vzz_1e21_V_per_m2": -3.52, "asymmetry": 0.01, "Vzz_axis": "along its bonds to Ga and Ni", "isotope": "191Ir", "quadrupole_coupling_size_MHz": 69.4, "highest_NQR_line_MHz": 34.7}, "Ga1": {"Vzz_1e21_V_per_m2": -1.93, "asymmetry": 0.73, "isotope": "69Ga", "quadrupole_coupling_size_MHz": 7.98, "highest_NQR_line_MHz": 4.33}, "Ga2": {"Vzz_1e21_V_per_m2": 0.16, "asymmetry": 0.98, "isotope": "69Ga", "quadrupole_coupling_size_MHz": 0.675, "highest_NQR_line_MHz": 0.388}, "Ga3": {"Vzz_1e21_V_per_m2": -1.07, "asymmetry": 0.97, "isotope": "69Ga", "quadrupole_coupling_size_MHz": 4.43, "highest_NQR_line_MHz": 2.54}}}, "ground_state": {"method": "r²SCAN", "program": "our DFT code", "energy_above_hull_meV_per_atom": 0, "magnetic_order": "ferromagnetic"}, "notes_on_the_results": {"notes": ["By Löwdin's projections in our DFT code, Ir1's d orbitals hold 8.14 electrons, and dxy + dx²−y² − (dxz + dyz)/2 − dz² is −0.01, with z along the axis of Vzz; Ir2's d orbitals hold 8.15 electrons, and dxy + dx²−y² − (dxz + dyz)/2 − dz² is −0.01, with z along the axis of Vzz. These counts move charge from anions to cations, so they compare only between sites with like neighbours, and to about 0.03 electron. A positive imbalance makes Vzz more positive, but uneven p orbitals, which aren't counted, often outweigh it.", "The gradient at Ir1 and Ir2 is less sure than the known error says.", "The gradient at Ni is less sure than the known error says. In our repeats of gradients over 0.3 × 10²¹ V/m² that passed our other checks, our DFT code's and VASP's sizes differed by over a quarter at 17 of 48 sites of Ni, against 4% of the sites of most other elements.", "At Ni, Ga1, Ga2 and Ga3, a coarser mesh of k-points may change the gradient by up to a quarter, or by 0.04 × 10²¹ V/m² where it is small.", "Where the asymmetry is near 1, Vzz's sign and axis say little."]}, "run_times": {"this_property": ["Our DFT code, r²SCAN single point with electric field gradients (12 atoms, 1,125 k-points, spin-polarised): 2.3 min on 16 vCPUs (Intel Xeon).", "Our DFT code, r²SCAN single point with electric field gradients on a coarser k-mesh as a check (12 atoms, 540 k-points, spin-polarised): 2.4 min on 4 vCPUs (Intel Xeon).", "Our DFT code, r²SCAN single point (12 atoms, 576 k-points, spin-polarised): 60 s on 16 vCPUs (AMD EPYC).", "Together these used 63 vCPU-minutes."]}}